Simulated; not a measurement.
{"formula": "CsBa2Fe2F11", "space_group": "I4/mmm", "property": "magnetic ground state among collinear orders", "method": {"name": "r²SCAN+U (U = 2.5 eV on Fe)", "program": "dft", "known_error": "On oxides and halides with a U in our tests, it told rightly whether a magnet has a net moment or is an antiferromagnet in 158 of 184, missed measured ordered moments by 0.3 μB on average, and gave an order to 10 of 11 that really have none. Its competing phases and elements may have used any of our builds. Put on one zero, their energies agreed within 0.13 meV per atom in nine of ten, but about one magnetic run in fifty ended in another state."}, "notes": ["The moments are spins alone, and a site's is that within a sphere whose radius is about 0.4 of its atom's shortest bond.", "A label such as F2 counts that element's sites, in the structure's order.", "In our tests on five chlorides and bromides, the gap in r²SCAN with a U was up to 1.5 eV too narrow. We have tested no fluoride, whose gap may be several eV too narrow."], "caution": "Some of these results are doubtful; see the notes after them.", "values": {"magnetic_order": "antiferromagnetic", "kind_of_order_is_decided_in_this_method": true, "net_moment_μB_per_formula_unit": 0.0, "site_moments_μB": {"Fe": [4.06, -4.06], "F2": [0.09, -0.09], "F3": [0.1, -0.1]}, "list_of_orders": [{"order": "the ground state's order (spins opposed in all of the Fe–Fe pairs at 3.88 Å, all at 5.77 Å and none at 5.99 Å)", "energy_meV_per_magnetic_atom": -26}, {"order": "spins opposed in all of the Fe–Fe pairs at 3.88 Å, half at 5.77 Å and all at 5.99 Å", "energy_meV_per_magnetic_atom": -26}, {"order": "spins opposed in all of the Fe–Fe pairs at 3.88 Å, half at 5.77 Å and half at 5.99 Å", "energy_meV_per_magnetic_atom": -26}, {"order": "spins opposed in all of the Fe–Fe pairs at 3.88 Å, none at 5.77 Å and none at 5.99 Å", "energy_meV_per_magnetic_atom": -25}, {"order": "parallel spins", "energy_meV_per_magnetic_atom": 0}]}, "structure": {"cell": {"a": 5.985, "c": 15.592}, "sites": [["Cs", "2a", 0, 0, 0], ["Ba", "4d", 0, 0.5, 0.25], ["Fe", "4e", 0, 0, 0.3761], ["F", "2b", 0, 0, 0.5], ["F", "4e", 0, 0, 0.2503], ["F", "16m", 0.2272, 0.2272, 0.3652]], "relaxed_in": "r²SCAN+U (U = 2.5 eV on Fe)", "starting_structure": "a calculated one, made by putting other elements into a structure from the Materials Project or the Crystallography Open Database and relaxing it with the learned potential PET-OMat"}, "ground_state": {"method": "r²SCAN+U", "program": "dft", "energy_above_hull_meV_per_atom": 0}, "notes_on_the_results": {"notes": ["By their coarse meshes of k-points, the list's energies can be several meV off.", "Spins are opposed in all of the Fe–Fe pairs at 3.86 Å. The spins form alternating (001) layers, 3.9 Å apart. The pairs that F bridges at over 140° are Fe–F–Fe at 3.86 Å (180°), all opposed.", "This is the lowest state found from nine collinear starts. The list's distances and energies, per Fe, are from rougher runs with fewer k-points, on the structure relaxed from parallel spins. With the two compared states relaxed and with the full k-points, this state lies 27 meV per Fe below parallel spins. The list leaves out further states, from −1.2 up."]}}